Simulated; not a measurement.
{"property": "adsorption energy", "adsorbate": "O3", "adsorbate_name": "ozone", "adsorbate_formula": "O3", "surface": "bare α-Al₂O₃(1-102)", "series": ["Adsorption of oxidants on bare α-Al₂O₃(1-102), changing the oxidant", "Adsorption of O3 on bare Al₂O₃, changing its form and face", "Adsorption of O3 on α-Al₂O₃(1-102), changing how the surface is ended"], "definition": "The energy of the slab with one adsorbate, less those of the relaxed clean slab and the free adsorbate, so that a negative one means binding. It has no zero-point, thermal or spin–orbit term.", "method": "Plane-wave PAW DFT, with a dipole correction and Gaussian smearing of 0.01 eV, extrapolated to none. r²SCAN+rVV10 relaxed the slabs at a cutoff of 570 eV with the Γ point. rev-vdW-DF2, RPBE-D3 and HSE06-D3 are self-consistent single points on those structures, at 510 eV. D3 is the dftd3 library's, with zero damping for RPBE and Becke–Johnson damping for HSE06. The free adsorbate is in a box, at Γ. The DFT code's cutoffs are the middle of a smooth edge, and its single points have its search for lower electronic states. Its runs with the adsorbate are spin-polarised, with a free moment. This state may have a partly filled band, so it and the clean slab also had single points with a Γ-centred 3×3 mesh. Those move its energy in r²SCAN+rVV10 only by 0.00 eV, and the first mesh's values are kept.", "slab": "The slab was cut from the bulk crystal, with 3 layers of five planes, of which the lowest is held. Its back is bare and relaxed. Its cell has 90 O and 60 Al, and one adsorbate on one side, which is 0.82 per nm².", "search": "The learned potential PET-MAD with D3 proposed poses from 80 starts and 24 further moves. DFT took a few steps in 5 trials, and went on to relax 2. The search was for the whole molecule, and didn't look for its reactions, whose products may lie much lower. Starts were put in contact, so a barrier may lie between the gas and a structure here.", "known_errors": "Against 25 measured energies of small molecules on bare MgO, TiO₂ and ZnO, r²SCAN+rVV10 passed our check. It missed them by 0.12 eV on average (20% of their mean), always binding too strongly, and changes between like cases by 0.08 eV (23%). The other methods' errors in the energies were 9% in rev-vdW-DF2, 17% in RPBE-D3, 24% in HSE06-D3 and 19% in ωB97M-V. In 76 adsorptions of molecules on silicon and, less often, its oxide and nitride, mostly weak ones, the mean differences from our values corrected to CCSD(T) were 8% (0.05 eV) for r²SCAN+rVV10, 10% for rev-vdW-DF2, 12% for ωB97M-V, 15% for RPBE-D3 and 17% for HSE06-D3. In 70 random cases, two searches that were at least as thorough as this one differed by over 0.05 eV in five (by up to 1.2 eV, or about 50%), and in a sixth only one of them found a minimum with the molecule whole. So a lower structure is missed in a few per cent or more. In 25 cases, 1.3 to 2 times the area moved the energy by 0.02 eV on average (1%), and 0.19 at most. In 27 cases on nine crystalline faces, a slab half as thick again moved it by 0.01 eV on average (1%) and 0.08 at most, but on rutile TiO₂(110) the thickness moved it by up to 0.3 eV (12%).", "doubts": ["Some of these results are doubtful; see the notes after them."], "adsorption_energy_eV": {"r²SCAN+rVV10": -1.38, "rev-vdW-DF2": -1.23, "RPBE-D3": -1.0, "HSE06-D3": -0.74}, "agreement": "The 4 functionals agree on the sign. They span 0.64 eV, or 46% of r²SCAN+rVV10's value.", "log10_of_the_desorption_rate_per_s": {"about": "Only an estimate, which takes the binding energy for the barrier. Its prefactor of 1e16 per second is assumed, and could be off by two or three powers of ten. Each 0.1 eV of error in the energy is about another, and r²SCAN+rVV10 mostly binds too strongly, so the true rate is probably higher, and may lie outside the range. A reaction may come first.", "150 °C": {"r²SCAN+rVV10": 0, "range_over_the_functionals": [0, 7]}, "300 °C": {"r²SCAN+rVV10": 4, "range_over_the_functionals": [4, 9]}}, "in_r²SCAN+rVV10": {"geometry": {"about": "A bond here is a distance within 0.4 Å of the sum of two covalent radii, or 0.3 Å with H.", "binding": "2 of its O are each bonded to 1 Al of the surface.", "bonds_to_the_surface": {"adsorbate O (which had bonds to 1 O) to surface Al (which had bonds to 5 O)": {"ang": [1.94, 1.97], "bond_index_ICOBI": [0.4, 0.38]}}, "height_of_its_lowest_O_over_the_outermost_O_ang": 1.46, "its_most_changed_bonds_free_and_adsorbed_ang": {"O–O": [[1.257, 1.327], [1.257, 1.326]]}, "largest_move_in_the_slab_but_for_H_ang": {"Al": 0.19}, "shortest_distance_to_its_periodic_images_ang": 9.03}, "parts_of_the_energy_eV": {"straining_the_slab": 0.75, "straining_the_adsorbate": 0.24, "joining_the_two_in_those_shapes": -2.37}, "rVV10's_term_within_the_whole_eV": -0.21, "bader_charges_e": {"net_on_the_adsorbate's_atoms": -0.72, "at_its_closest_bonds_before_and_after": {"adsorbate O (which had bonds to 1 O)": [-0.12, -0.43], "surface Al (which had bonds to 5 O)": [2.58, 2.6]}}, "dipole_of_the_free_adsorbate_debye": 0.65, "shift_of_the_vacuum_level_on_adsorption_eV": 0.2, "moments_muB": {"free_adsorbate": 0.0, "clean_slab": 0.0, "slab_with_the_adsorbate": 0.0, "of_which_on_the_adsorbate_by_hirshfeld": -0.69, "largest_on_an_atom_of_the_slab": {"O": 0.32}}, "vibrations": {"about": "Harmonic and unscaled. The slab is fixed but for atoms bonded to the adsorbate (unless 6.5 or more times as heavy as their partner), so some modes are partly the slab's. The zero-point change is with all of it fixed. The adsorbed list has only modes with over 12% of their kinetic energy on the adsorbate. Modes against the surface are rough, and those under 100 cm⁻¹ aren't listed.", "free_per_cm": [1244, 1152, 749], "adsorbed_per_cm": [1036, 878, 630, 415, 405, 371, 288, 242, 188, 146, 141], "change_of_zero_point_energy_on_adsorption_eV": 0.04}, "other_relaxed_structures": [{"binding": "1 of its O is bonded to 1 Al of the surface.", "closest_bonds": ["adsorbate O (which had bonds to 1 O) to surface Al (which had bonds to 5 O), 1.96 Å"], "energy_from_the_same_zero_eV": -0.98}], "structure": {"about": "In Å, from the slab's nearest atom, with z along the outward normal.", "cell_ang": [[10.798, 0.0, 0.0], [0.674, 11.272, 0.0], [0.0, 0.0, 26.0]], "adsorbate": ["O 0.25 -2.66 1.73", "O 0.65 -1.59 2.39", "O 0.69 -0.42 1.77"], "nearest_atoms_of_the_slab": ["Al 0.00 0.00 0.00", "Al 0.96 -3.39 0.04", "O 0.75 -1.65 -0.73", "O -1.52 -1.09 0.25", "O -0.93 -3.65 -0.65", "O 1.55 0.86 -0.66", "O -0.96 1.51 0.26", "O 3.20 -0.72 0.25", "O 2.73 -3.36 0.27", "O 0.76 -5.22 0.29", "Al -1.01 -1.96 -1.45", "Al 2.25 -0.82 -1.44", "Al 3.42 1.05 -0.14", "Al -2.54 -4.45 -0.14"]}}, "orbital_levels_from_the_vacuum_eV": {"about": "A thin slab's edges differ from a thick crystal's, and may be those of either face. An empty level within 1.2 eV of the vacuum is left out.", "r²SCAN+rVV10": {"clean_slab_over_the_whole_zone": {"highest_filled": -6.55, "lowest_empty": -1.76}, "free_adsorbate": {"highest_filled": -8.2, "lowest_empty": -6.0}, "with_the_adsorbate_on_the_mesh": {"highest_filled": -6.71, "lowest_empty": -6.63, "shares_of_those_on_the_adsorbate": [0.06, 0.25]}}, "HSE06": {"clean_slab_over_the_whole_zone": {"highest_filled": -7.35, "lowest_empty": -1.57}, "free_adsorbate": {"highest_filled": -9.38, "lowest_empty": -5.45}, "with_the_adsorbate_on_the_mesh": {"highest_filled": -7.5, "lowest_empty": -6.8, "shares_of_those_on_the_adsorbate": [0.04, 0.15]}}}, "notes_on_the_results": {"doubts": ["With the adsorbate the slab has little or no gap in r²SCAN+rVV10, so the energy may depend more than usual on the cell, the mesh and the functional."]}, "runs_below": "They are those on the slab with its adsorbate, and any that ran out of memory. The references' had like inputs, and are left out with their warnings. The first steps were stopped after six on purpose, which the DFT code can call a failure.", "run_times": ["search for poses with the learned potential PET-MAD-S 1.6.0 and D3 (153 atoms): 1,119 s on 16 vCPUs (AMD EPYC).", "r²SCAN+rVV10 first steps from several poses in the DFT code, 2 runs (153 atoms): 72 to 484 s each on 8 vCPUs (AMD EPYC, Intel Xeon).", "r²SCAN+rVV10 relaxation, 3 runs (153 atoms): 64 to 287 s each on 8 vCPUs (AMD EPYC).", "r²SCAN+rVV10 forces at displaced structures, for vibrations, in the DFT code, 2 runs (153 atoms): 1,520 to 2,041 s each on 8 vCPUs (AMD EPYC, Intel Xeon).", "r²SCAN+rVV10 single point, 3 runs (153 atoms): 502 to 594 s each on 8 vCPUs (AMD EPYC, Intel Xeon).", "rev-vdW-DF2 and RPBE single points (153 atoms): 558 s on 8 vCPUs (Intel Xeon).", "HSE06 single point (153 atoms): 3,918 s on 8 vCPUs (Intel Xeon).", "r²SCAN+rVV10 single point (153 atoms): 1,598 s on 16 vCPUs (Intel Xeon)."]}